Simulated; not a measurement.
{"formula": "Ho3ReB7", "space_group": "Cmcm", "property": "plasma frequency and Fermi velocity", "method": {"name": "r²SCAN", "program": "Our DFT code and BoltzTraP2 26.3.1", "known_error": "In our tests on 28 metals, its plasma frequencies missed the measured ones by 13% in the median and were mostly too high, most of all in the magnets Fe and FeSn, at 1.7 and 2.6 times the measured."}, "notes": ["BoltzTraP2 interpolated the bands from 1035 irreducible k-points. The sums over the Fermi surface are at 300 K, without spin–orbit coupling. The plasma frequency is Drude's, unscreened. All electrons are taken to have one mean free path λ, which isn't calculated. Correlations that make electrons heavier are left out.", "These are the figures of the magnetic order that is given, and can change much with that order.", "The remaining notes are on the crystal's structure and ground state.", "Ho is calculated as trivalent, with its 4f electrons held in the core, so their moment and levels are left out. Its PAW file is pslibrary's, regenerated with an added f projector that was set by agreement with VASP."], "caution": "The crystal's structure or ground state is in some doubt; see the notes after the results.", "structure": {"cell": {"a": 3.515, "b": 15.692, "c": 9.309}, "sites": [["Ho", "4c", 0, 0.2421, 0.25], ["Ho", "8f", 0, 0.1051, 0.5597], ["Re", "4c", 0, 0.0531, 0.25], ["B", "4c", 0, 0.456, 0.25], ["B", "8f", 0, 0.2727, 0.5342], ["B", "8f", 0, 0.368, 0.6504], ["B", "8f", 0, 0.4797, 0.5955]], "relaxed_in": "r²SCAN", "starting_structure": "a calculated one from the Materials Project"}, "values": {"plasma_frequency_eV": 1.86, "rms_fermi_velocity_1e5_m_per_s": 2.26, "resistivity_times_mean_free_path_1e-16_ohm_m2": 38.4, "lowest_plasma_frequency_eV": 1.57, "highest_plasma_frequency_eV": 2.31, "resistivity_times_mean_free_path_along_best_axis_1e-16_ohm_m2": 26.5, "resistivity_times_mean_free_path_along_worst_axis_1e-16_ohm_m2": 50.6, "spin_polarisation_of_current_percent": 1}, "ground_state": {"method": "r²SCAN", "program": "our DFT code", "energy_above_hull_meV_per_atom": 0, "magnetic_order_without_4f_moments": "ferromagnetic", "kind_of_order_is_decided_in_this_method": false}, "notes_on_the_results": {"notes": ["The plasma frequency is 2.31 eV along a, 1.61 along c and 1.57 along b, with a root mean square of 1.86.", "The resistivity times λ is 26.5 × 10⁻¹⁶ Ω m² along a, 48.2 along c and 50.6 along b, with a harmonic mean of 38.4.", "The mean plasma frequency is 1.32 eV for the majority spin and 1.31 eV for the minority spin, which add in squares. In these sums the two spins have 0.07 and 0.23 states per eV and atom, with root-mean-square velocities of 3.31 and 1.83 × 10⁵ m/s. With one relaxation time, the current's spin polarisation is 1%, in favour of the majority spin.", "The remaining notes are on the crystal's structure and ground state.", "The magnetic order is undecided, since the lowest states are too close to rank with confidence. DFT often gives a metal weak moments, outside its 4f shells, that the real one lacks, so this one's may not be real.", "A further run with spin–orbit coupling ended with markedly other moments than the ground state's, which may or may not be the coupling's doing."]}, "run_times": {"this_property": ["Our DFT code, r²SCAN single point with band energies, 8 runs (22 atoms, 432 k-points, spin-polarised): from 55 s (bands at 64 k-points) to 2.1 min (bands at 320 k-points) on 16 vCPUs (AMD EPYC), summing to 11 min.", "BoltzTraP2, band interpolation and Boltzmann transport, 4 runs (22 atoms, 8 bands): from 2 s (64 irreducible k-points) to 6 s (1,035 irreducible k-points) on 4 vCPUs (AMD EPYC), summing to 16 s.", "Together these used 3.0 vCPU-hours."]}}